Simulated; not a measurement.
{"formula": "Tb2Te4O11", "space_group": "C2/c", "property": "effective masses", "method": {"name": "r²SCAN without spin–orbit coupling or phonons, as the bare bands' conductivity masses, averaged over each edge's carriers at 300 K", "program": "Our DFT code and BoltzTraP2 26.3.1", "known_error": "We have no test with 4f electrons in the core, and in our tests against HSE06 with spin–orbit coupling, r²SCAN's mean masses were 8% off for the electrons of 12 semiconductors and 13% off for the holes of nine, which were mostly too light."}, "notes": ["A carrier's mass is the harmonic mean over directions.", "The distance to the next band is the least at one k-point, among the states within 0.1 eV of the edge.", "Spin–orbit coupling on its heavy atoms can change the masses markedly.", "Real 4f levels, which are left out, can lie within the gap, and then take the place of a band edge.", "Coordinates of k are in the reciprocal axes of the conventional cell.", "The remaining notes are on the crystal's structure and ground state.", "Tb is calculated as trivalent, with its 4f electrons held in the core, so their moment and levels are left out. Its PAW file is pslibrary's, regenerated with an added f projector that was set by agreement with VASP.", "Tb's filled 4f level can really lie above the anions' bands, and narrow the gap greatly.", "The gap in r²SCAN is usually too narrow, unless a real 4f level lies inside it.", "The ground state's values with spin–orbit coupling are our DFT code's without it, plus the changes that VASP finds in r²SCAN, since our DFT code can't add it with our PAW files that hold 4f electrons in the core."], "caution": "Some of these results are doubtful; see the notes after them.", "values": {"electron_mass_mₑ": 2.2, "electron_masses_by_direction_mₑ": {"at 12° from c": 1.4, "along b": 2.6, "at 12° from the normal to the bc plane": 3.9}, "electron_density_of_states_mass_mₑ": 4.1, "effective_density_of_conduction_states_at_300_K_per_cm3": 2e+20, "conduction_bottom_at": "near k = (1, 0.4, 0)", "distance_to_the_next_conduction_band_eV": 0.0, "hole_mass_mₑ": 2.3, "hole_masses_by_direction_mₑ": {"at 7° from c": 1.1, "along b": 4.4, "at 7° from the normal to the bc plane": 5.8}, "hole_density_of_states_mass_mₑ": 2.5, "effective_density_of_valence_states_at_300_K_per_cm3": 1e+20, "valence_top_at": "Γ", "distance_to_the_next_valence_band_eV": 0.18}, "structure": {"cell": {"a": 12.424, "b": 5.141, "c": 16.164, "beta": 105.66}, "sites": [["Tb", "8f", 0.1183, 0.2478, 0.0365], ["Te", "8f", 0.1208, 0.2213, 0.6987], ["Te", "8f", 0.1291, 0.2192, 0.3743], ["O", "4e", 0, 0.6516, 0.25], ["O", "8f", 0.0239, 0.0836, 0.5961], ["O", "8f", 0.0707, 0.3884, 0.4551], ["O", "8f", 0.1466, 0.4447, 0.1676], ["O", "8f", 0.2079, 0.0444, 0.9461], ["O", "8f", 0.2468, 0.0642, 0.6261]], "relaxed_in": "r²SCAN", "starting_structure": "a measured one from the Crystallography Open Database"}, "ground_state": {"method": "r²SCAN", "program": "our DFT code", "energy_above_hull_meV_per_atom": 0, "magnetic_order_without_4f_moments": "none"}, "notes_on_the_results": {"notes": ["A check of the slopes at some points suggests that the interpolation makes the holes about 11% too heavy."]}, "run_times": {"this_property": ["Our DFT code, r²SCAN single point with band energies, 6 runs (34 atoms, 25 k-points): from 17 s (bands at 39 k-points) to 93 s (bands at 320 k-points) on 16 vCPUs (AMD EPYC), summing to 5.9 min.", "Our DFT code, r²SCAN single point with band energies (34 atoms, 25 k-points, bands at 1 k-point): 24 s on 4 vCPUs (AMD EPYC).", "BoltzTraP2, band interpolation and Boltzmann transport (34 atoms, 9 bands, 643 irreducible k-points): 21 s on 4 vCPUs (Intel Xeon).", "Together these used 98 vCPU-minutes."]}}